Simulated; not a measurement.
{"material": "amorphous SiO₂/largely crystalline HfO₂ with an oxide layer of 75% Gd and 25% Dy", "family": "dipole layers between amorphous silica and largely crystalline hafnia", "design": {"dopant": "Dy", "codopant": "Gd", "share": 75}, "added_cations_1e14_per_cm2": {"Dy": 1.81, "Gd": 5.44}, "method": "Learned potentials made this structure. NEP89 quenched the two films, and PET-MAD relaxed them, and then, with every mass set to 25 u, melted the middle of the stack at 5000 K, held it at 3200 K for 4.5 ps, cooled it to 1400 K in 9 ps and then to 100 K, and relaxed it. r²SCAN in VASP at 420 eV (PAW, Γ point, dipole correction) then relaxed it for up to 12 steps, towards 0.12 eV/Å. Atoms tagged 0 stayed where the potentials put them, and those tagged 2 moved as one body. A threshold shift is the vacuum step of a blank, which is the same stack with a layer of HfO₂, less this stack's. The learned potential is poor for open 4f shells, so it melted Y in place of Dy, and only the DFT relaxation tells the two apart. There Dy is trivalent, with its 4f electrons held in the core, so their levels are left out of the gap. The learned potential is poor for open 4f shells, so it melted Y in place of Gd, and only the DFT relaxation tells the two apart. There Gd is trivalent, with its 4f electrons held in the core, so their levels are left out of the gap. Our DFT code has no PAW file of Eu, Gd or Yb with 4f in the core, so VASP calculated these cells. The undoped ones are our DFT code's.", "check_against_measurements": "This method missed its check: for six elements, differences between mean shifts were 0.32 V off, where 0.25 was allowed and predicting no change gives 0.44. That supports a large change's direction, and not its size. The other quantities are unchecked. Measured with Dy alone, in other stacks: about −0.25 V from a 1 nm cap, of which an unknown share reached the interface (Van Elshocht et al., Journal of Vacuum Science and Technology B 27, 209, 2009). Measured with Gd alone, in other stacks: about −0.35 V from a cap of unknown dose, though +0.11 V without the gate's silicon overlayer (Caraveo-Frescas et al., Applied Physics Letters, 2012).", "limits": "There is no silicon channel, gate metal or fixed charge, and the layer was put at the interface by hand. The potentials have no explicit long-range electrostatics. PET-MAD's energies favour large dipoles more than r²SCAN's do, so it probably exaggerates differences between layers. The slab's free faces can set its gap. The melt's height is fixed by an assumed volume for each oxide, which the added thickness mostly repeats.", "note": "This is one small glass. Its step scatters from glass to glass by 0.6 to 1.2 V, depending on the layer, so only the mean of many is a prediction. A state's shares are of its weight inside VASP's PAW spheres, and another division would give other shares.", "caution": "Some of these results are doubtful; see the notes after them.", "zero_of_the_shifts": "The blank only adds HfO₂ to HfO₂, which should shift nothing, yet its vacuum step lies 0.26 ± 0.05 V from that of the stack with no layer, for an unknown cause. So the zero of these shifts is unsure by about that much, and those from the blank were mostly more negative than the measured ones.", "threshold_shift_of_all_cells_V": {"mean": -0.475, "standard_error": 0.069, "cells": 128, "mean_from_the_stack_with_no_layer": -0.21}, "r2SCAN": {"vacuum_step_hafnia_less_silica_eV": -1.922, "slab_gap_eV": 3.913, "highest_filled_state_shares": {"O": 0.96, "Si": 0.0, "Hf": 0.0, "Gd": 0.04, "Dy": 0.0}, "lowest_empty_state_shares": {"O": 0.14, "Si": 0.0, "Hf": 0.86, "Gd": 0.0, "Dy": 0.0}, "threshold_shift_V": -0.081, "largest_force_left_eV_per_angstrom": 0.089, "dopants": {"Dy": {"effective_coordination_number": 5.98, "oxygen_bond_angstrom": 2.339, "share_of_its_oxygens_on_Si": 0.46, "share_of_its_oxygens_on_Hf": 0.54}, "Gd": {"effective_coordination_number": 5.25, "oxygen_bond_angstrom": 2.299, "share_of_its_oxygens_on_Si": 0.58, "share_of_its_oxygens_on_Hf": 0.5}}, "Si_O_Si_bridges": 40, "oxygens_on_one_Si": 16, "O_O_bonds": 0}, "structure_from_the_learned_potentials": {"cell_angstrom": [10.5, 10.5, 30.0], "elements": "O O Si O Si Si Si O O O O Si O O O O O O O Si O Si O Si O Si Si O O Si O Si O O O O O Si O O Si O Si Si O O Si O O O O Si Si O O O Si O Si O O O O O O O O Si O Si Si O Hf O O Hf O Hf O O Hf O Hf O O O O O Hf Hf O O Hf O O O O Hf O O Hf O O O O O O O Hf Hf O O O O Hf O Hf O Hf Hf O O Hf Hf Hf O O Hf O O Hf O Hf O O O O Hf O Hf O O O O O Gd Gd O Gd O Gd O O Dy O O O Dy O O Gd Gd O O", "tags": "01110001101101101001010101101101101111000100010111111011000110001001110122111111122221211221121121211211112212212122222112221121222221112211212111111111111111111111", "positions_angstrom": [[1.367, 3.552, 9.297], [2.595, 4.946, 11.373], [6.726, 5.099, 9.821], [4.846, 3.721, 13.292], [2.68, 0.043, 7.502], [1.785, 3.06, 7.8], [7.221, 2.867, 6.185], [2.711, 9.943, 16.282], [8.93, 9.126, 11.136], [1.906, 1.447, 7.734], [6.466, 8.633, 11.559], [2.997, 8.343, 16.359], [5.672, 4.278, 8.889], [9.26, 4.884, 18.732], [5.115, 6.874, 13.004], [3.459, 10.0, 8.848], [5.51, 0.898, 16.045], [0.466, 3.497, 6.875], [2.461, 7.602, 8.827], [0.933, 2.763, 13.57], [6.526, 1.433, 5.784], [1.284, 6.54, 18.015], [8.234, 2.994, 7.538], [7.473, 9.686, 10.846], [9.153, 5.465, 6.808], [5.344, 7.45, 11.513], [7.988, 1.26, 12.884], [6.089, 9.77, 7.018], [7.304, 0.634, 11.557], [5.624, 0.413, 14.472], [8.081, 5.749, 9.126], [10.493, 8.82, 11.064], [0.774, 3.059, 11.955], [5.876, 3.805, 6.398], [4.276, 7.917, 17.304], [0.232, 7.231, 11.202], [5.896, 6.266, 10.571], [1.988, 3.53, 10.918], [10.291, 7.312, 8.121], [7.688, 7.738, 7.596], [4.943, 3.433, 7.709], [9.054, 0.21, 13.463], [8.811, 6.591, 7.929], [9.366, 3.856, 6.655], [3.839, 0.305, 6.354], [3.949, 8.132, 10.958], [5.399, 0.698, 6.75], [3.214, 2.431, 11.428], [9.444, 5.093, 11.893], [7.42, 4.987, 13.586], [6.241, 5.756, 16.108], [10.225, 6.362, 12.473], [8.13, 4.264, 12.31], [5.242, 8.067, 8.808], [7.219, 4.098, 10.987], [2.527, 3.16, 13.861], [3.756, 8.474, 9.379], [8.5, 3.417, 5.266], [6.584, 8.789, 8.185], [4.357, 1.068, 13.601], [1.003, 6.033, 13.432], [1.533, 9.385, 7.205], [3.312, 3.668, 7.499], [7.314, 9.8, 9.234], [6.855, 1.486, 14.052], [0.505, 9.265, 9.598], [5.182, 1.82, 7.941], [0.108, 10.301, 13.683], [8.563, 2.736, 12.684], [3.811, 2.517, 12.97], [1.046, 8.33, 8.384], [0.661, 9.537, 12.359], [8.336, 9.68, 23.2], [4.838, 0.615, 24.727], [3.41, 3.266, 18.618], [0.583, 10.397, 16.951], [8.676, 7.014, 16.102], [7.788, 5.846, 17.401], [0.05, 6.985, 18.972], [8.298, 4.52, 21.059], [10.119, 0.979, 20.458], [10.083, 5.548, 22.918], [1.331, 4.429, 23.204], [3.086, 0.292, 22.915], [3.084, 5.539, 22.909], [1.158, 9.78, 21.154], [10.086, 0.297, 22.907], [8.133, 1.752, 20.793], [10.147, 5.47, 20.509], [6.585, 7.015, 24.3], [1.333, 0.614, 24.728], [8.808, 9.813, 21.015], [5.04, 8.634, 19.053], [1.331, 3.056, 24.678], [1.358, 4.38, 21.024], [6.568, 1.968, 18.757], [4.83, 3.057, 24.682], [8.014, 3.274, 19.343], [3.083, 3.013, 22.722], [4.984, 9.767, 21.081], [3.064, 3.179, 20.536], [8.332, 5.868, 24.734], [6.507, 4.78, 19.057], [1.701, 1.584, 20.429], [1.07, 6.934, 21.17], [1.396, 1.668, 17.008], [10.084, 8.271, 22.721], [6.584, 8.269, 22.717], [6.867, 6.22, 20.483], [10.085, 7.018, 24.306], [4.835, 5.866, 24.723], [9.789, 2.319, 18.981], [10.086, 3.021, 22.72], [6.632, 9.926, 19.003], [3.085, 7.012, 24.297], [3.085, 8.265, 22.713], [10.086, 1.764, 24.302], [6.586, 0.296, 22.91], [6.586, 1.762, 24.305], [3.076, 10.487, 20.486], [10.456, 10.025, 18.924], [8.336, 0.614, 24.728], [1.334, 9.679, 23.199], [3.085, 1.762, 24.306], [10.219, 8.454, 20.491], [4.31, 4.764, 20.99], [8.334, 8.309, 24.673], [3.052, 6.66, 20.873], [4.834, 8.307, 24.671], [8.337, 3.056, 24.675], [4.834, 4.424, 23.203], [6.586, 5.544, 22.912], [8.335, 4.431, 23.205], [9.36, 0.84, 16.601], [3.962, 0.042, 18.706], [2.593, 6.028, 18.865], [1.337, 8.308, 24.672], [4.836, 9.678, 23.199], [4.481, 1.702, 20.79], [6.314, 0.827, 20.494], [1.337, 5.867, 24.729], [7.974, 3.679, 16.891], [6.58, 3.017, 22.724], [9.249, 7.226, 13.476], [5.088, 7.135, 20.5], [7.33, 0.572, 17.262], [3.229, 5.586, 13.307], [8.735, 6.993, 20.792], [3.612, 1.608, 17.096], [0.026, 3.464, 14.68], [0.296, 7.096, 15.219], [1.526, 7.985, 17.216], [0.83, 5.482, 16.882], [7.121, 7.205, 14.336], [3.084, 8.467, 19.902], [6.889, 7.226, 18.684], [6.165, 9.407, 14.455], [10.251, 3.216, 16.811], [0.951, 1.152, 13.85], [0.246, 9.405, 15.051], [6.306, 3.694, 15.077], [4.506, 4.973, 17.82], [2.78, 7.327, 15.116], [4.528, 3.557, 16.284]]}, "structure_after_r2SCAN": {"cell_angstrom": [10.5, 10.5, 30.0], "elements": "O O Si O Si Si Si O O O O Si O O O O O O O Si O Si O Si O Si Si O O Si O Si O O O O O Si O O Si O Si Si O O Si O O O O Si Si O O O Si O Si O O O O O O O O Si O Si Si O Hf O O Hf O Hf O O Hf O Hf O O O O O Hf Hf O O Hf O O O O Hf O O Hf O O O O O O O Hf Hf O O O O Hf O Hf O Hf Hf O O Hf Hf Hf O O Hf O O Hf O Hf O O O O Hf O Hf O O O O O Gd Gd O Gd O Gd O O Dy O O O Dy O O Gd Gd O O", "tags": "01110001101101101001010101101101101111000100010111111011000110001001110122111111122221211221121121211211112212212122222112221121222221112211212111111111111111111111", "positions_angstrom": [[1.367, 3.552, 9.297], [2.572, 4.936, 11.354], [6.719, 5.102, 9.803], [4.812, 3.696, 13.096], [2.68, 0.043, 7.502], [1.785, 3.06, 7.8], [7.221, 2.867, 6.185], [2.516, 10.089, 16.045], [8.919, 9.169, 11.113], [1.906, 1.447, 7.734], [6.49, 8.592, 11.571], [2.796, 8.5, 16.17], [5.672, 4.278, 8.889], [9.034, 5.02, 18.497], [5.077, 6.865, 12.974], [3.459, 10.0, 8.848], [5.341, 1.043, 15.896], [0.466, 3.497, 6.875], [2.461, 7.602, 8.827], [0.896, 2.773, 13.489], [6.526, 1.433, 5.784], [1.042, 6.711, 17.826], [8.234, 2.994, 7.538], [7.451, 9.69, 10.842], [9.153, 5.465, 6.808], [5.327, 7.443, 11.492], [7.909, 1.284, 12.819], [6.089, 9.77, 7.018], [7.196, 0.643, 11.515], [5.53, 0.45, 14.367], [8.081, 5.749, 9.126], [10.466, 8.817, 11.035], [0.739, 3.047, 11.884], [5.876, 3.805, 6.398], [4.051, 8.065, 17.144], [0.191, 7.224, 11.091], [5.888, 6.268, 10.552], [1.958, 3.534, 10.871], [10.291, 7.312, 8.121], [7.688, 7.738, 7.596], [4.943, 3.433, 7.709], [8.988, 0.223, 13.329], [8.811, 6.591, 7.929], [9.366, 3.856, 6.655], [3.839, 0.305, 6.354], [3.947, 8.154, 10.957], [5.399, 0.698, 6.75], [3.156, 2.402, 11.292], [9.426, 5.052, 11.769], [7.4, 5.036, 13.481], [6.123, 5.914, 15.903], [10.176, 6.337, 12.338], [8.109, 4.264, 12.239], [5.242, 8.067, 8.808], [7.188, 4.066, 10.936], [2.509, 3.102, 13.766], [3.756, 8.474, 9.379], [8.5, 3.417, 5.266], [6.584, 8.789, 8.185], [4.312, 1.049, 13.42], [0.932, 6.024, 13.32], [1.533, 9.385, 7.205], [3.312, 3.668, 7.499], [7.314, 9.8, 9.234], [6.801, 1.501, 14.005], [0.505, 9.265, 9.598], [5.182, 1.82, 7.941], [0.029, 10.33, 13.588], [8.521, 2.742, 12.642], [3.773, 2.498, 12.813], [1.046, 8.33, 8.384], [0.651, 9.519, 12.328], [8.001, 9.9, 22.895], [4.503, 0.835, 24.423], [3.167, 3.545, 18.343], [0.392, 10.554, 16.753], [8.535, 7.136, 15.928], [7.592, 6.049, 17.231], [-0.242, 7.158, 18.715], [7.99, 4.747, 20.789], [9.787, 1.157, 20.218], [9.748, 5.768, 22.614], [0.996, 4.648, 22.899], [2.751, 0.512, 22.611], [2.749, 5.759, 22.605], [0.822, 10.01, 20.872], [9.751, 0.517, 22.603], [7.813, 1.958, 20.558], [9.846, 5.679, 20.264], [6.251, 7.235, 23.996], [0.999, 0.834, 24.424], [8.504, 10.017, 20.739], [4.763, 8.91, 18.842], [0.996, 3.276, 24.374], [1.023, 4.586, 20.75], [6.196, 2.239, 18.571], [4.496, 3.277, 24.378], [7.707, 3.468, 19.105], [2.748, 3.233, 22.417], [4.65, 10.01, 20.812], [2.746, 3.417, 20.233], [7.998, 6.087, 24.43], [6.268, 5.018, 18.798], [1.37, 1.816, 20.122], [0.766, 7.16, 20.899], [1.194, 1.824, 16.889], [9.749, 8.49, 22.417], [6.25, 8.489, 22.413], [6.577, 6.447, 20.228], [9.75, 7.238, 24.002], [4.5, 6.086, 24.419], [9.398, 2.39, 18.697], [9.751, 3.241, 22.416], [6.348, 10.194, 18.799], [2.751, 7.232, 23.992], [2.75, 8.485, 22.408], [9.751, 1.984, 23.997], [6.252, 0.516, 22.606], [6.251, 1.982, 24.001], [2.737, 10.735, 20.206], [10.143, 10.176, 18.658], [8.001, 0.834, 24.423], [1.0, 9.899, 22.895], [2.75, 1.982, 24.002], [9.906, 8.653, 20.201], [4.019, 4.964, 20.75], [7.999, 8.529, 24.369], [2.757, 6.931, 20.623], [4.499, 8.527, 24.367], [8.002, 3.276, 24.371], [4.499, 4.644, 22.898], [6.251, 5.764, 22.607], [8.0, 4.651, 22.901], [9.246, 1.026, 16.293], [3.671, 0.258, 18.46], [2.331, 6.231, 18.702], [1.002, 8.528, 24.368], [4.501, 9.898, 22.895], [4.107, 1.927, 20.525], [5.967, 1.09, 20.255], [1.002, 6.086, 24.425], [7.74, 3.703, 16.764], [6.245, 3.237, 22.42], [9.166, 7.227, 13.282], [4.796, 7.35, 20.201], [7.219, 0.883, 17.097], [3.179, 5.574, 13.318], [8.44, 7.201, 20.525], [3.402, 1.871, 16.839], [-0.006, 3.536, 14.557], [0.16, 7.169, 15.044], [1.331, 8.139, 17.03], [0.652, 5.599, 16.722], [7.052, 7.3, 14.17], [2.786, 8.713, 19.659], [6.692, 7.441, 18.439], [6.06, 9.448, 14.391], [10.073, 3.346, 16.657], [0.873, 1.17, 13.8], [0.076, 9.455, 14.958], [6.188, 3.78, 14.926], [4.286, 5.308, 17.545], [2.641, 7.423, 14.974], [4.275, 3.872, 15.974]]}, "notes_on_the_results": {"known_limit": "Where our DFT code holds a lanthanide's 4f shell in the core, it uses pslibrary's PAW files with an added f projector. That projector was set by agreement with VASP, so a repeat in VASP isn't wholly independent. "}, "run_times": ["melt and quench of 2 cells with the learned potential PET-MAD, 64 runs (164 atoms): 1,963 to 4,196 s each on 4 vCPUs (AMD EPYC, Intel Xeon).", "r²SCAN relaxation in VASP, 128 runs (164 atoms): 984 to 3,728 s each on 16 vCPUs (AMD EPYC, Intel Xeon).", "HSE06 single point in VASP, 4 runs (164 atoms): 1,331 to 1,927 s each on 16 vCPUs (AMD EPYC, Intel Xeon)."]}